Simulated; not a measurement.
{"formula": "Zr5Fe4Rh", "space_group": "P4/mmm", "property": "magnetocrystalline anisotropy and orbital moments", "method": {"name": "r²SCAN with spin–orbit coupling, in the projected form, by second variation, summed by tetrahedra", "program": "dft", "known_error": "On 20 ferromagnetic metals in our tests, given their measured structures and orders, it had the measured easy direction for 16 and the anisotropy constant within a factor of two for 10, but another order can reverse its sign. r²SCAN has no unique form for spins that can tilt. On 60 random magnets with small cells, in the DFT code but with smearing, older PAW data and coarser k-meshes, the spin–orbit part in its multicollinear form, which we trust less, differed from the projected form's by a median of 21%, and had the other sign for 6. In the projected form, second variation came within 10% of self-consistent runs for 56 of the 58 of those that had both."}, "notes": ["The anisotropy is for 0 K, and includes the dipolar energy. We haven't tested the orbital moments against measurements.", "An element's sites are numbered as they come in the structure.", "The remaining notes are on the crystal's structure and ground state.", "r²SCAN puts the magnetic metals Cr, Fe and Co too low in energy beside many of their compounds, so one that has been made can seem unstable, most of all where that element is among its competing phases.", "r²SCAN can give a metal moments that are too large, or that the real one lacks, and can choose the wrong order."], "caution": "Some of these results are doubtful; see the notes after them.", "structure": {"cell": {"a": 3.225, "c": 16.204}, "sites": [["Zr", "1a", 0, 0, 0], ["Zr", "2g", 0, 0, 0.2002], ["Zr", "2g", 0, 0, 0.3953], ["Fe", "2h", 0.5, 0.5, 0.0999], ["Fe", "2h", 0.5, 0.5, 0.3018], ["Rh", "1d", 0.5, 0.5, 0.5]], "relaxed_in": "r²SCAN", "starting_structure": "a calculated one from the Alexandria database"}, "values": {"anisotropy_constant_MJ_per_m3": 0.02, "anisotropy_energy_meV_per_magnetic_atom": 0.0052, "easy_axis": "c", "direction_is_clear_of_the_k_point_error": false, "spin_magnetisation_T": 0.23, "orbital_moments_μB": {"spins along c": {"Zr1": -0.028, "Zr2": -0.023, "Zr3": -0.011, "Fe1": 0.065, "Fe2": 0.038, "Rh": 0.006}, "spins along a": {"Zr1": -0.026, "Zr2": -0.023, "Zr3": -0.013, "Fe1": 0.064, "Fe2": 0.038, "Rh": -0.003}}}, "ground_state": {"method": "r²SCAN", "program": "dft", "energy_above_hull_meV_per_atom": 92, "magnetic_order": "ferrimagnetic", "kind_of_order_is_decided_in_this_method": false}, "notes_on_the_results": {"notes": ["Spin–orbit coupling is added to the collinear state by second variation. In r²SCAN the spin moments within atomic spheres are Zr1 −0.61, Zr2 −0.55, Zr3 −0.31, Fe1 2.16, Fe2 1.79, Rh −0.04 μB. The magnetic atoms are taken to be those of Fe1 and Fe2.", "The easy axis comes out as c. Spins at right angles to it, along a, cost 0.0052 meV per magnetic atom more, so K = 0.020 MJ/m³, to within about 0.051 from the k-points and how they are summed. K is too near its error, so which direction is easier isn't settled.", "In meV per magnetic atom, the energy along a less that along c is made of −0.0170 from spin–orbit coupling in second variation with smearing, +0.0270 from removing the smearing and −0.0048 from the dipolar fields between the atoms (without a sample's shape). Half the change in each element's spin–orbit energy is Zr +0.0078, Fe −0.0224, Rh −0.0025. That splits what two elements cause together equally between them, and would add up to the first part if second order were exact. The shares leave out what removing the smearing adds, so they are at best a rough guide to which element causes the anisotropy.", "Orbital moments are means over a site's atoms, projected on orthogonalised (Löwdin) atomic orbitals, in second variation, and positive where parallel to the atom's spin.", "The anisotropy field 2|K|/M would be 0.220 T and the hardness 0.69, but no field, magnetic hardness or energy product is given as a value, since K's sign isn't settled.", "The dipolar part is summed over the spin density of the run without spin–orbit coupling. It leaves out each atom's field on itself, taking an atom to be all the points that lie nearest to it. With touching spheres as the atoms, it would be −0.0047 meV per magnetic atom, in place of −0.0048.", "In its projected form, r²SCAN sees the spin density only along the direction that is being tested, so a tilt of the spins away from that direction has no exchange field.", "The finest k-mesh has 7,776 points. The directions' energies are summed on it by tetrahedra, which have no smearing but converge more slowly with the k-mesh. The density, the spin and orbital moments and the elements' shares have a Gaussian smearing of 0.1 eV. The PAW data and the cutoff, of 561 eV, are the defaults of the DFT code.", "The remaining notes are on the crystal's structure and ground state.", "The magnetic order is undecided, since the lowest states are too close to rank with confidence."]}, "run_times": {"this_property": ["r²SCAN single point (10 atoms, 288 k-points, spin-polarised): 33 s on 4 vCPUs (Intel Xeon).", "NumPy and SciPy, dipolar sum over the spin density: 6 s on 4 vCPUs (Intel Xeon).", "r²SCAN single point with force-theorem magnetic anisotropy, continued from the converged state, 2 runs (10 atoms, 288 k-points, spin-polarised): 4.6 min (2,304-point k-mesh for the non-self-consistent bands) and 7.9 min (7,776-point k-mesh for the non-self-consistent bands) on 4 vCPUs (Intel Xeon).", "Together these used 53 vCPU-minutes."]}}